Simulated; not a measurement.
{"formula": "Cr3GeN", "space_group": "Cmcm", "property": "magnetic moments under pressure", "method": {"name": "r²SCAN, from cells of slightly less and more volume with the shape and atoms relaxed, at 0 K", "program": "dft", "known_error": "In our tests of r²SCAN on three strongly magnetic metals, the net moment's fall with pressure was within 12% of the measured one in two of them, but three times too small in YFe₂, and in 29 crystals whose d ln m/d ln V was 1 or more, another meta-GGA found no magnetic order in half, and typically differed by a factor of two in the rest."}, "notes": ["r²SCAN can give V, Cr or Mn moments that are too large, or that the real metal lacks, and may then make it far too soft. In one test, on ten metals in which a third or more of the atoms were of those elements and had at least 1 μB, three bulk moduli were 24 to 43% below the measured ones, and the rest within 18%.", "The remaining notes are on the crystal's structure and ground state.", "r²SCAN can give a metal moments that are too large, or that the real one lacks, and can choose the wrong order.", "r²SCAN puts the magnetic metals Cr, Fe and Co too low in energy beside many of their compounds, so this crystal's energy above the hull may be too high."], "caution": "Some of these results are doubtful; see the notes after them.", "structure": {"cell": {"a": 2.964, "b": 10.514, "c": 7.896}, "sites": [["Cr", "4c", 0, 0.0331, 0.25], ["Cr", "8f", 0, 0.3712, 0.0456], ["Ge", "4c", 0, 0.7398, 0.25], ["N", "4a", 0, 0, 0]], "relaxed_in": "r²SCAN", "starting_structure": "a calculated one from the Open Quantum Materials Database"}, "values": {"log_moment_slope_with_log_volume": 1.07, "hydrostatic_bulk_modulus_GPa": 126}, "ground_state": {"method": "r²SCAN", "program": "dft", "energy_above_hull_meV_per_atom": 17, "magnetic_order": "antiferromagnetic"}, "notes_on_the_results": {"notes": ["With 2% less and more volume (steps of 0.02 in ln V), and the shape and atoms relaxed, in the same magnetic order, the pressure changes by +2.60 and −2.44 GPa, which is a bulk modulus of 126 GPa. Each 1% of volume changes a by 0.37%, b by 0.42% and c by 0.21%.", "The integral of the spin density's size, which is 1.87 μB per atom, changes by −2.24% when squeezed and by +2.03% when stretched, so d ln m/d ln V is 1.07.", "Its elastic constants didn't settle whether the structure is mechanically stable, and these results are for it with its symmetry kept."]}, "run_times": {"this_property": ["r²SCAN relaxation in a fixed cell, 8 runs (20 atoms, 390 k-points, spin-polarised): from 35 s (1 step) to 88 s (4 steps) on 16 vCPUs (Intel Xeon), summing to 8.7 min."]}}